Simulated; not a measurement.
{"formula": "YSc2ZnC", "space_group": "P4/mmm", "property": "magnetic ground state among collinear orders", "method": {"name": "r²SCAN", "program": "dft", "known_error": "On metals with no moment on V to Ni or in an f shell in our tests, it told rightly whether a magnet has a net moment or is an antiferromagnet in 4 of 7, gave moments to 7 of 18 that have no magnetic order, and made weak magnets' moments several times too large. Its competing phases and elements may have used any of our builds. Put on one zero, their energies agreed within 0.13 meV per atom in nine of ten, but about one magnetic run in fifty ended in another state."}, "notes": ["The moments are spins alone, and a site's is that within a sphere whose radius is about 0.4 of its atom's shortest bond."], "caution": "Some of these results are doubtful; see the notes after them.", "values": {"magnetic_order": "ferromagnetic", "kind_of_order_is_decided_in_this_method": true, "net_moment_μB_per_formula_unit": 0.62, "magnetisation_T": 0.073, "site_moments_μB": {"Y": 0.06, "Sc": 0.04, "Zn": 0.11}, "spin_polarisation_at_fermi_level_percent": -5, "list_of_orders": [{"order": "parallel spins", "energy_meV_per_magnetic_atom": 0}, {"order": "no moments", "energy_meV_per_magnetic_atom": 5.5}]}, "structure": {"cell": {"a": 4.493, "c": 4.908}, "sites": [["Y", "1a", 0, 0, 0], ["Sc", "2e", 0, 0.5, 0.5], ["Zn", "1c", 0.5, 0.5, 0], ["C", "1b", 0, 0, 0.5]], "relaxed_in": "r²SCAN", "starting_structure": "a calculated one from the Alexandria database"}, "ground_state": {"method": "r²SCAN", "program": "dft", "energy_above_hull_meV_per_atom": 46}, "notes_on_the_results": {"notes": ["By their coarse meshes of k-points, the list's energies can be several meV off.", "The polarisation is averaged over about 0.1 eV, and is negative since it favours the minority spin.", "DFT often gives a metal weak moments that the real one lacks, so this one's may not be real.", "This is the lowest state found from seven collinear starts. The list's distances and energies, per Y or Zn atom, are from rougher runs with fewer k-points, on the structure relaxed from parallel spins. With the two compared states relaxed and with the full k-points, the best other state lies 5.4 meV per Y or Zn atom higher. Most of the moment lies outside the spheres of the atoms that count as magnetic, so these energies aren't couplings between those atoms' spins."]}}